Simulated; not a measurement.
{"formula": "La2NiAs2", "space_group": "P6_3/mmc", "property": "optical response and colour of a metal", "method": {"name": "r²SCAN", "program": "dft", "known_error": "In our tests on 21 metals, its reflectance near 633 nm missed the measured one by 4 percentage points in the median, but by 19 to 28 in copper, TiN and AuAl₂, and in an earlier test by 38 in VN."}, "notes": ["The spectrum is that of independent particles, without local fields or spin–orbit coupling. The free electrons' damping isn't calculated, but taken as 0.1 eV. The transitions between bands are smeared by 0.1 eV, and their lifetimes, which would smooth peaks and dips, are left out.", "A reflectance is a flat surface's at normal incidence, and the colour is that of its mirror reflection in daylight. They and ε are means over polarisations. The film is free-standing and has that mean ε, and the sunlight is AM1.5G. The sphere is far smaller than the wavelength, and a value for a range is a mean over photon energy. The dip is the lowest clear local minimum from 390 to 750 nm, and its place is only rough.", "r²SCAN misplaces the f levels of La, so the transitions from or to them are unreliable."], "caution": "Some of these results are doubtful; see the notes after them.", "structure": {"cell": {"a": 4.25, "c": 15.379}, "sites": [["La", "4f", "1/3", "2/3", 0.6191], ["Ni", "2b", 0, 0, 0.25], ["As", "2a", 0, 0, 0], ["As", "2c", "1/3", "2/3", 0.25]], "relaxed_in": "r²SCAN", "starting_structure": "a calculated one from the Alexandria database"}, "values": {"unscreened_plasma_energy_of_free_electrons_eV": null, "polarisation_of_plasmon_and_onset": "none, as they are those of the mean ε", "lowest_plasmon_eV": null, "interband_onset_eV": null, "reflectance_percent": {"450 nm": 33, "550 nm": 41, "633 nm": 47, "650 nm": 47}, "permittivity_at_633_nm": {"ε1": 9.0, "ε2": 18}, "dip_in_reflectance": {"wavelength_nm": 430, "reflectance_percent": 31}, "interband_ε2": {"0.5 eV": 1.8, "0.75 eV": 6.7, "1 eV": 17, "1.25 eV": 15, "1.5 eV": 11, "2 eV": 18, "3 eV": 8.3, "5 eV": 8.2}, "colour_CIELAB": {"L*": 70, "a*": 3, "b*": 10, "C*": 10}, "sunlight_absorbed_by_an_opaque_piece_percent": 59, "daylight_through_a_10_nm_film_percent": 34, "width_of_hyperbolic_range_eV": 0.0, "absorption_of_a_small_sphere_in_water_um2_per_um3": {"400 to 700 nm": 14, "700 to 1350 nm": 4.2}, "mean_interband_ε2_from_800_to_2500_nm": 11}, "ground_state": {"method": "r²SCAN", "program": "dft", "energy_above_hull_meV_per_atom": 49, "magnetic_order": "none"}, "notes_on_the_results": {"notes": ["In this method it is a semimetal, whose few free carriers depend on how the Fermi level is smeared. Their plasma energy comes out about 1.4 eV (1.5 across c and 1.0 along c), which is too rough to count as a value, and the plasmon gets none either.", "Up to 8 eV, the mean ε₂ of the transitions between bands has 5 peaks, of which the lowest in energy and the most prominent are 20 at 1.1 eV, 18 at 2.0 eV, 11 at 4.0 eV and 9.9 at 5.6 eV. It is already over 1 at 0.3 eV, the lowest energy that is looked at, so no onset is given.", "At 633 nm, depending on the polarisation, it reflects 49% across c and 44% along c, a contrast of 6 points by the unrounded values.", "Between 0.5 and 5 eV, a small sphere of it in water absorbs with its most prominent peak at 3.53 eV, where its cross-section for each volume is 26 μm² per μm³ and ε is 2.5 + 8.5i for the polarisation that absorbs most. By 5 eV that cross-section has risen further, to 41. The sphere's plasmon needs ε₁ near −3.5 and a small ε₂.", "From 5.77 eV to 5.90 eV, ε₁ is negative for one polarisation and positive for another, and that is the widest of several such stretches. But to count as hyperbolic it has to be larger in size than ε₂ in both, and no such range is 0.05 eV wide. Within that stretch it comes nearest at 5.85 eV, where ε is −0.46 + 9.2i across c and 0.53 + 11i along c."]}, "run_times": {"this_property": ["r²SCAN single point with independent-particle optics (10 atoms, 300 k-points, 197 bands, k·p interpolation between the k-points): 2.1 min on 4 vCPUs (AMD EPYC)."]}}